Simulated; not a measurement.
{"formula": "Mg6AgIn2", "space_group": "C2/m", "property": "optical response and colour of a metal", "method": {"name": "r²SCAN", "program": "dft", "known_error": "In our tests on 21 metals, its reflectance near 633 nm missed the measured one by 4 percentage points in the median, but by 19 to 28 in copper, TiN and AuAl₂, and in an earlier test by 38 in VN."}, "notes": ["The spectrum is that of independent particles, without local fields or spin–orbit coupling. The free electrons' damping isn't calculated, but taken as 0.1 eV. The transitions between bands are smeared by 0.1 eV, and their lifetimes, which would smooth peaks and dips, are left out.", "A reflectance is a flat surface's at normal incidence, and the colour is that of its mirror reflection in daylight. They and ε are means over polarisations. The film is free-standing and has that mean ε, and the sunlight is AM1.5G. The sphere is far smaller than the wavelength, and a value for a range is a mean over photon energy.", "The lowest plasmon is taken as the first energy at which ε₁ rises through zero with an ε₂ under 2, or under 5 if that zero is sharp. The strongest peak of energy loss can lie far higher. Over 8 eV ε₁ often grazes zero, so the plasmon can be many eV wide, and another zero could have counted. Its energy hasn't been tested against measurement."], "structure": {"cell": {"a": 9.721, "b": 4.471, "c": 9.276, "beta": 106.83}, "sites": [["Mg", "4i", 0.0036, 0, 0.6778], ["Mg", "4i", 0.3326, 0, 0.1023], ["Mg", "4i", 0.3349, 0, 0.4466], ["Ag", "2a", 0, 0, 0], ["In", "4i", 0.3347, 0, 0.7768]], "relaxed_in": "r²SCAN", "starting_structure": "a calculated one from the Alexandria database"}, "values": {"unscreened_plasma_energy_of_free_electrons_eV": 6.83, "least_unscreened_plasma_energy_over_polarisations_eV": 6.46, "polarisation_of_plasmon_and_onset": "none, as they are those of the mean ε", "lowest_plasmon_eV": 11.03, "interband_onset_eV": null, "reflectance_percent": {"450 nm": 85, "550 nm": 86, "633 nm": 85, "650 nm": 85}, "permittivity_at_633_nm": {"ε1": -32, "ε2": 19}, "interband_ε2": {"0.5 eV": 107, "0.75 eV": 80, "1 eV": 52, "1.25 eV": 39, "1.5 eV": 31, "2 eV": 17, "3 eV": 5.0, "5 eV": 1.1}, "plasmonic_quality_−ε1/ε2_at_633_nm": 1.7, "colour_CIELAB": {"L*": 94, "a*": -1, "b*": 0, "C*": 1}, "sunlight_absorbed_by_an_opaque_piece_percent": 15, "daylight_through_a_10_nm_film_percent": 18, "width_of_hyperbolic_range_eV": 0.0, "absorption_of_a_small_sphere_in_water_um2_per_um3": {"400 to 700 nm": 6.7, "700 to 1350 nm": 1.8}, "mean_interband_ε2_from_800_to_2500_nm": 57}, "ground_state": {"method": "r²SCAN", "program": "dft", "energy_above_hull_meV_per_atom": 51, "magnetic_order": "none"}, "notes_on_the_results": {"notes": ["The free electrons' plasma energy is 6.83 eV (7.0 along b, 7.0 at 31° from a and 6.5 at 48° from c). With the transitions between bands, the lowest plasmon lies at 11.03 eV, where the mean ε₁ rises through zero and ε₂, with the free electrons' part, is 0.31.", "The mean ε₂ of the transitions between bands is already over 1 at 0.3 eV, the lowest energy that is looked at, so no onset is given. A clear window, in which it stays under 1 just above the plasmon, is looked for only where the plasmon lies under 5 eV.", "At 633 nm, depending on the polarisation, the reflectance runs from 83 to 86%, a contrast of 3 points.", "The absorption of a small sphere of it in water has no strong, clear peak between 0.5 and 5 eV, but rises to 306 μm² per μm³ by 5 eV. The sphere's plasmon needs ε₁ near −3.5 and a small ε₂.", "The remaining notes are on the crystal's structure and ground state.", "The crystal lies 51 meV per atom above another structure of this formula, one from Alexandria in space group P-62m."]}, "run_times": {"this_property": ["r²SCAN single point with independent-particle optics (9 atoms, 320 k-points, 160-point k-mesh for the optics, 109 bands, k·p interpolation between the k-points): 2.7 min on 4 vCPUs (Intel Xeon)."]}}